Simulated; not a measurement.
{"formula": "CoSb2", "space_group": "Pnnm", "property": "Seebeck coefficient against doping and temperature", "of": {"carriers": "electrons"}, "method": {"name": "Boltzmann equation at a constant relaxation time, on HSE06's bands with spin–orbit coupling, as our own script fitted them to its levels and r²SCAN's", "program": "The DFT code and BoltzTraP2 26.3.1", "known_error": "In our tests on five undoped semimetals at 300 K, it had the wrong sign in two, and missed the measured coefficients by 8 to 79 μV/K, while it gave another, Fe₂VAl, a false gap of about 1 eV. In later tests with the DFT code on ScAs and WSi₂, whose bands overlap by over 1 eV, it had the right signs, and missed their small coefficients by up to 7 μV/K. Our only test on a doped crystal whose bands overlap by over 0.1 eV in r²SCAN was Cu₃SbSe₄, which is really a semiconductor, and there it missed measured coefficients by up to 370 μV/K."}, "notes": ["Each mass is that of one parabolic band with as many electrons and the same conductivity or Seebeck coefficient. Those are of the electrons alone, and count the undoped crystal's own among them. The Seebeck mass is null where no such band was found.", "The values without an axis are for grains of all orientations side by side.", "While one sign of carrier conducts, the coefficient depends on how the relaxation time changes with energy, and not on its length. The second set of values has scattering in proportion to the density of states, which in doped crystals missed measurements by more, nearly always falling short, and sometimes had the wrong sign. Among undoped semimetals it had the measured sign in CoSi, NbP, NbAs, TaAs and ScAs, but on r²SCAN's bands not in Fe₂VAl.", "Doping only moves the Fermi level in the static crystal's bands, which is crude at 10²¹ per cm³. Phonon drag and polarons are left out, and whether the crystal can be so doped or so heated isn't calculated.", "The remaining notes are on the crystal's structure and ground state.", "A real form can lie above another if it is made at high pressure or temperature. DFT can also misrank two forms, as r²SCAN puts rutile above anatase, and hcp Co above bcc.", "r²SCAN puts the magnetic metals Cr, Fe and Co too low in energy beside many of their compounds, so one that has been made can seem unstable, most of all where that element is among its competing phases."], "caution": "Some of these results are doubtful; see the notes after them.", "values": {"net_doping_per_cm3": [1e+18, 1e+19, 1e+20, 1e+21], "seebeck_coefficient_microvolt_per_K": {"300 K": [0, 0, 0, -1], "600 K": [0, 0, 0, -2], "900 K": [-1, -1, -2, -5]}, "seebeck_coefficient_with_scattering_by_density_of_states_microvolt_per_K": {"300 K": [-15, -15, -15, -3], "600 K": [-23, -23, -21, -7], "900 K": [-26, -26, -24, -10]}, "seebeck_coefficient_by_axis_microvolt_per_K": {"a": {"300 K": [7, 7, 7, 7], "600 K": [14, 14, 14, 13], "900 K": [19, 19, 19, 17]}, "b": {"300 K": [1, 1, 1, -4], "600 K": [-1, -1, -2, -10], "900 K": [-7, -7, -8, -18]}, "c": {"300 K": [-2, -2, -1, -2], "600 K": [-3, -3, -3, -4], "900 K": [-5, -5, -5, -7]}}, "conductivity_over_relaxation_time_1e18_per_ohm_m_s": {"300 K": [360, 360, 360, 360], "600 K": [360, 360, 360, 360], "900 K": [360, 360, 360, 360]}, "conductivity_over_relaxation_time_by_axis_1e18_per_ohm_m_s": {"a": {"300 K": [190, 190, 190, 170], "600 K": [190, 190, 190, 170], "900 K": [190, 190, 190, 180]}, "b": {"300 K": [160, 160, 160, 160], "600 K": [160, 160, 160, 160], "900 K": [160, 160, 160, 170]}, "c": {"300 K": [720, 720, 720, 740], "600 K": [720, 720, 720, 740], "900 K": [730, 730, 730, 740]}}, "undoped_seebeck_coefficient_microvolt_per_K": {"300 K": 0, "600 K": 0, "900 K": -1}, "undoped_seebeck_coefficient_with_scattering_by_density_of_states_microvolt_per_K": {"300 K": -15, "600 K": -23, "900 K": -26}, "undoped_seebeck_coefficient_by_axis_microvolt_per_K": {"a": {"300 K": 7, "600 K": 14, "900 K": 19}, "b": {"300 K": 1, "600 K": -1, "900 K": -7}, "c": {"300 K": -2, "600 K": -3, "900 K": -5}}, "undoped_conductivity_over_relaxation_time_1e18_per_ohm_m_s": {"300 K": 360, "600 K": 360, "900 K": 360}, "undoped_conductivity_over_relaxation_time_by_axis_1e18_per_ohm_m_s": {"a": {"300 K": 190, "600 K": 190, "900 K": 190}, "b": {"300 K": 160, "600 K": 160, "900 K": 160}, "c": {"300 K": 720, "600 K": 720, "900 K": 730}}, "undoped_carriers_of_each_sign_per_cm3": {"300 K": 7.1e+21, "600 K": 7.2e+21, "900 K": 7.2e+21}, "fermi_level_above_the_conduction_band_bottom_eV": {"300 K": [1.31, 1.31, 1.31, 1.41], "600 K": [1.31, 1.31, 1.32, 1.41], "900 K": [1.32, 1.32, 1.33, 1.41]}, "conductivity_mass_in_electron_masses": {"300 K": [1.3, 1.3, 1.3, 1.3], "600 K": [1.3, 1.3, 1.3, 1.3], "900 K": [1.3, 1.3, 1.3, 1.3]}, "seebeck_mass_in_electron_masses": {"300 K": [null, null, null, 0.62], "600 K": [0.48, 0.48, 0.5, 0.78], "900 K": [0.64, 0.65, 0.66, 0.91]}, "highest_power_factor_over_relaxation_time_1e10_W_per_m_K2_s": {"300 K": 0.016, "600 K": 0.2, "900 K": 0.88}, "doping_at_that_power_factor_per_cm3": {"300 K": 1e+21, "600 K": 1e+21, "900 K": 1e+21}, "seebeck_coefficient_at_that_power_factor_microvolt_per_K": {"300 K": -1, "600 K": -2, "900 K": -5}, "overlap_of_these_bands_eV": 4.19}, "structure": {"cell": {"a": 5.575, "b": 6.386, "c": 3.391}, "sites": [["Co", "2a", 0, 0, 0], ["Sb", "4g", 0.2006, 0.3581, 0]], "relaxed_in": "r²SCAN", "starting_structure": "a calculated one from the Materials Project"}, "ground_state": {"method": "r²SCAN", "program": "dft", "energy_above_hull_meV_per_atom": 46, "magnetic_order": "none"}, "notes_on_the_results": {"notes": ["The bands are r²SCAN's, corrected by a fit to HSE06's own levels at 56 k-points. Near the edges the fit misses a point that is left out of it by about 20 meV, on average.", "The bands have an overlap of 4.19 eV, against an overlap of 2.98 eV in r²SCAN with spin–orbit coupling. A narrow gap or an overlap can change much with the method, and these results with it. HSE06 was made self-consistent on a thin k-mesh, which can widen a narrow gap by about 0.05 eV.", "Within 0.3 eV of their bottom, the conduction bands have minima at a point near k = (0, 0.22, 0.5) (2 valleys). Here k is in the reciprocal axes of the conventional cell. Valleys with a barrier of under 15 meV between them count as one.", "BoltzTraP2 interpolated the bands from 844 k-points that symmetry leaves distinct, and misses further points in and around the overlap by about 10 meV.", "If the real crystal has a gap, even HSE06 may leave it too narrow or closed, since the structure was relaxed without one, which can move the bonds that set it.", "The undoped crystal's own electrons and holes change the coefficient by 10 μV/K or more up to 10²¹ per cm³ at 300 K, up to 10²¹ at 600 K and up to 10²¹ at 900 K, and the second set's often at heavier doping and lower temperature too. Those values hang on the overlap, and on giving electrons and holes the same relaxation time.", "The undoped values hang on the overlap, and the coefficient above all on the assumption that electrons and holes have the same relaxation time.", "The highest power factor is sought among the dopings of 10¹⁷ to 10²¹ per cm³ that give the coefficient the carriers' own sign, and leave the Fermi level within 0.5 eV of the overlap. At 600 and 900 K it is still rising at one of those limits. At 300, 600 and 900 K its coefficient is under 100 μV/K in size, so the carriers' own conduction of heat would leave a poor thermoelectric.", "The remaining notes are on the crystal's structure and ground state.", "Another structure of this formula, one from the Materials Project in space group P2_1/c, lies 10 meV per atom below the crystal."]}, "run_times": {"this_property": ["r²SCAN+SOC single point with band energies, 11 runs (6 atoms, 450 k-points): from 16 s (bands at 37 k-points) to 36 s (bands at 135 k-points) on 16 vCPUs (AMD EPYC), summing to 4.7 min.", "Gaussian-process model of a hybrid's correction to the bands, 4 runs: 2 to 3 s each on 4 vCPUs (AMD EPYC), summing to 10 s.", "HSE06+SOC single point with band energies, 3 runs (6 atoms, 45 k-points, light settings): from 5.6 min to 7.9 min (both of those: bands at 13 k-points) on 16 vCPUs (AMD EPYC), summing to 21 min.", "BoltzTraP2, band interpolation and Boltzmann transport (6 atoms, 20 bands, 844 irreducible k-points): 59 s on 4 vCPUs (AMD EPYC).", "BoltzTraP2, band interpolation and search for valleys (6 atoms, 20 bands, 844 irreducible k-points): 39 s on 4 vCPUs (AMD EPYC).", "Together these used 7.0 vCPU-hours."]}}